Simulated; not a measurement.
{"formula": "NH4Ni(HCO2)Cl2", "space_group": "C2/c", "property": "orbital make-up of the electronic states", "method": {"name": "r²SCAN+U+rVV10 (U = 2.4 eV on Ni), with Löwdin's projections of the states", "program": "our DFT code", "known_error": "In our tests on eleven compounds of Cr to Ni, VASP's U, which acts on other orbitals than our DFT code's, gave the d states 1 to 9 points more of the valence edge, in one made the lowest empty state another band's, and moved the d states' centre up by up to 0.4 eV and the anion's p down by up to 0.6 in the five where those were compared, while another choice of orbitals often changes a share by 10 to 60% of itself."}, "notes": ["Our DFT code projects the states on free atoms' orbitals, made orthogonal by Löwdin's method, and our own script averages over energy, so counts and shares are approximate.", "A shell's centre is the mean energy of the middle 80% of its filled states, over all its element's atoms, and its marks are the means around their 10% and 90% points. Its count includes its share of the bonds, so a formally empty shell has one too.", "What a shell has below the lowest energy that is counted, as in the 2s bands of N, O and F, is left out, so its count can be short.", "Energies are from the valence-band top, and states are counted down to −12 eV. A shell may have gaps between its marks, so its centre is a mean and needn't be a level. Weight in a distant band can pull a mark far out, and the centre too.", "The U lowers the filled states of the shell that it acts on and raises the empty ones, so these figures depend on its size.", "The shares of the highest filled and the lowest empty state are means over any states that are degenerate with them. Those within 0.3 eV can differ, since a flatter band nearby can outweigh that state.", "The rest of the states lies in shells that aren't named, such as most elements' outer s, or in no orbital, as between the atoms. Most metals' empty p shells aren't projected on, so their neighbours' counts and shares take in part of that weight.", "The remaining notes are on the crystal's structure and ground state.", "In our tests on oxides of divalent Mn or Ni, the gap in r²SCAN with a U was mostly too narrow, by up to 1.8 eV.", "r²SCAN+U+rVV10 can choose the wrong magnetic order, or give one to a crystal that really has none."], "caution": "The crystal's structure or ground state is in some doubt; see the notes after the results.", "values": {"filled_shells": {"N 2p": {"electrons_per_atom": 4.2, "centre_eV": -7.64, "lower_mark_eV": -8.3, "upper_mark_eV": -5.6}, "H 1s": {"electrons_per_atom": 0.5, "centre_eV": -7.47, "lower_mark_eV": -9.1, "upper_mark_eV": -3.2}, "Ni 3d": {"electrons_per_atom": 8.2, "centre_eV": -2.97, "lower_mark_eV": -5.0, "upper_mark_eV": -1.2}, "C 2p": {"electrons_per_atom": 2.0, "centre_eV": -6.55, "lower_mark_eV": -9.4, "upper_mark_eV": -4.3}, "O 2p": {"electrons_per_atom": 4.8, "centre_eV": -4.05, "lower_mark_eV": -8.3, "upper_mark_eV": -1.3}, "Cl 3p": {"electrons_per_atom": 5.6, "centre_eV": -1.97, "lower_mark_eV": -3.9, "upper_mark_eV": -0.8}}, "shares_within_0.3_eV_of_the_valence_band_top_percent": {"Cl 3p": 41, "O 2p": 33, "Ni 3d": 16, "H 1s": 5, "C 2p": 2, "the rest": 2}, "shares_within_0.3_eV_of_the_conduction_band_bottom_percent": {"Ni 3d": 81, "Cl 3p": 15, "the rest": 3}, "shares_of_the_highest_filled_state_percent": {"Cl 3p": 42, "O 2p": 32, "Ni 3d": 16, "H 1s": 5, "C 2p": 2, "the rest": 3}, "shares_of_the_lowest_empty_state_percent": {"Ni 3d": 82, "Cl 3p": 13, "H 1s": 1, "the rest": 4}, "other_spins_edge_below_the_valence_band_top_eV": 0.9, "other_spins_edge_above_the_conduction_band_bottom_eV": 1.44, "top_and_bottom_have_opposite_spins": true}, "structure": {"cell": {"a": 7.483, "b": 11.311, "c": 6.734, "beta": 107.79}, "sites": [["N", "4e", 0, 0.3217, 0.25], ["H", "4e", 0, 0.6798, 0.25], ["H", "8f", 0.0171, 0.2688, 0.3805], ["H", "8f", 0.1139, 0.3756, 0.269], ["Ni", "4a", 0, 0, 0], ["C", "4e", 0, 0.7769, 0.25], ["O", "8f", 0.0099, 0.1736, 0.5863], ["Cl", "8f", 0.2328, 0.0431, 0.3285]], "relaxed_in": "r²SCAN+U+rVV10 (U = 2.4 eV on Ni)", "starting_structure": "a calculated one from the Materials Project"}, "ground_state": {"method": "r²SCAN+U+rVV10", "program": "our DFT code", "energy_above_hull_meV_per_atom": 50, "magnetic_order": "ferromagnetic", "kind_of_order_is_decided_in_this_method": false}, "notes_on_the_results": {"notes": ["The remaining notes are on the crystal's structure and ground state.", "The magnetic order is undecided, since the lowest states are too close to rank with confidence.", "The gap depends on the order: in r²SCAN+U+rVV10 and on the same k-points, another state, with opposed spins and no net moment, has a gap that is 0.24 eV wider."]}, "run_times": {"this_property": ["Our DFT code, r²SCAN+U+rVV10 single point with density of states (24 atoms, 4×4×4 k-mesh, 9×9×9 k-mesh for the density of states, spin-polarised): 85 s on 16 vCPUs (AMD EPYC)."]}}